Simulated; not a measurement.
{"fragment": "Al(acac)", "formula": "AlC5H7O2", "abbreviations": {"acac": "acetylacetonate, C5H7O2"}, "face": "Ni(111)", "about": "Part of a network of reactions for the thermal atomic layer deposition of Ni on itself. The slab was cut from the crystal at rev-vdW-DF2's lattice (a = 3.497 Å), and is 6.1 Å thick, with its lowest 50% of atoms held. It's a magnet in rev-vdW-DF2, with up to 0.7 μB on an atom, and the learned potentials that proposed its structures take no spin. In rev-vdW-DF2's tests of this slab with Cl, CO and an adatom, a finer k-mesh than the energies' moved an energy of adsorption by up to 0.01 eV (0.8%), a wider cell (where the site was the same) by 0.007 eV (0.4%), and more held layers by 0.01 eV (0.6%), where the percentages are of those energies' mean size. r²SCAN+rVV10 makes the clean slab a stronger magnet than rev-vdW-DF2 does (0.81 μB an atom against 0.65), and can stand apart on it: counted from CH₄ and H₂, it puts a C atom 0.48 eV higher, against at most 0.13 on the pure metals without spin.", "method": "Plane-wave PAW DFT. rev-vdW-DF2 made the structures and vibrations, from starts that learned potentials proposed, and r²SCAN+rVV10, optB88-vdW and RPBE are single points on those structures. optB88-vdW is close kin to rev-vdW-DF2, so their agreement shows little, and RPBE has no dispersion, so it binds large fragments too weakly. A star marks what is adsorbed. Each fragment is alone in its cell on a clean face, where a film that grows is crowded and rough. Energies are electronic, with no zero-point energy unless they say so. The slab is Ni64, with its lowest 32 atoms held, in a cell of 0.85 nm² by 25 Å, with a dipole correction. Its k-mesh is 2×2 shifted for structures and 3×3 shifted for energies, which are extrapolated from a Gaussian smearing of 0.2 eV. Each energy had a search for lower electronic states. rev-vdW-DF2's also tested for a magnet, and the other methods have spin only where it found one. Free molecules and solids were relaxed in rev-vdW-DF2 too, in cells and meshes of their own, and each method has one cutoff for them and the slab. Atoms count as bonded within 1.22 times the sum of their covalent radii plus 0.1 Å, and hollows of different stacking aren't told apart. Wavenumbers are with the slab held still, so by the reduced mass the stretch of a bond to one of its atoms is too low, by up to about half where that atom is much the lighter.", "search": "The learned potential PET-MAD relaxed 112 starts, which were made by docking it at random sites. It then tried 96 changes to the lowest. Another learned potential relaxed 144 more starts. DFT relaxed 5 of the proposed structures.", "known_errors": ["Against 9 binding energies of H, O and small molecules on Ru, Rh and Ir, derived from measurements, the mean absolute error was 0.33 eV (29% of the mean size) in rev-vdW-DF2, 0.49 (43%) in r²SCAN+rVV10, 0.33 (29%) in optB88-vdW and 0.29 (25%) in RPBE. In rev-vdW-DF2, all of them were too strong. RPBE's error is mostly that of NH₃ and two alkanes, which it binds too weakly or not at all. In rev-vdW-DF2, 7 differences between them of over 0.2 eV (0.61 on average) were 25% off, and 100% had the right sign. So rev-vdW-DF2 missed our pass mark (0.2 eV and 25%, with differences under 50% off and 85% right in sign). Trends between faces are barely tested. No measured case had a halogen, a precursor or a large ligand, or was on Mo or a compound.", "In all 26 whole reactions that were checked against tabulated enthalpies (of metal halides, carbonyls and RuO₄), all four methods put the way from the gaseous precursor to the film too far uphill, by a mean 1.6 to 1.9 eV a molecule (47% to 57% of the mean size). Their spread doesn't show this error, and how it's shared among the steps is unknown.", "A random 75 early fragments were searched again, about three times as hard and from another seed. In rev-vdW-DF2 that found a state over 0.1 eV lower (3% of a mean formation energy) in 6 of them, by at most 0.8 eV. The larger ones among them had had about 50 to 65 starts on PET-MAD, where later ones have 112."], "first_starts_that_became_something_else_on_PET-MAD": {"Al(CH3C(O)CC(CH3)O)* + H*": 12}, "formation_energy_eV": {"reaction": "Al(solid) + 5 CH4(g) + 2 H2O(g) → Al(acac)* + 8.5 H2(g)", "rev-vdW-DF2": 2.14, "r²SCAN+rVV10": 2.83, "optB88-vdW": 1.78, "RPBE": 4.02, "range": "2.24 eV, 83% of their mean size (1.05 eV without RPBE)", "signs": "agree"}, "in_rev-vdW-DF2": {"bonded": "Al to 3 Ni", "bonds_to_the_slab_Å": {"Al1–Ni(s)": [2.33, 2.43, 2.44]}, "own_bonds_Å": {"C2–C6": 1.49, "Al1–O7": 1.83, "C6–O7": 1.3, "C6–C8": 1.4, "C8–C10": 1.4, "C10–C11": 1.49, "Al1–O15": 1.83, "C10–O15": 1.3}, "bader_charge_e": 1.06, "bader_charges_e": {"Al1": 2.02, "C2": 0.01, "C6": 0.71, "O7": -1.3, "C8": -0.05, "C10": 0.71, "C11": 0.01, "O15": -1.3}, "work_function_eV": {"clean": 5.33, "with_it": 3.8}, "d_band_centre_of_the_bonded_atoms_when_clean_eV": -1.46, "moment_of_the_cell_μB": {"clean": 41.45, "with_it": 40.46}, "largest_move_of_a_slab_atom_Å": 0.06, "wavenumbers_cm-1": "32 50 56 58 70 126 136 143 166 177 204 266 367 387 408 529 537 607 633 693 788 930 935 999 1006 1008 1014 1166 1284 1331 1346 1346 1404 1410 1422 1426 1503 1519 2903 2904 2993 2994 3054 3054 3119", "poses_and_their_eV_above_it_on_the_structures_mesh": [["Al to 3 Ni", 0.0], ["Al to 3 Ni; C to 1 Ni (×2); O to 1 Ni", 0.41]], "structure_Å": "Al1 0.00 0.00 1.92; C2 2.51 -2.28 4.10; H3 2.38 -3.11 4.79; H4 2.98 -2.65 3.16; H5 3.20 -1.53 4.51; C6 1.22 -1.63 3.72; O7 1.33 -0.51 3.07; C8 -0.01 -2.22 4.02; H9 -0.02 -3.17 4.55; C10 -1.24 -1.60 3.73; C11 -2.54 -2.22 4.12; H12 -2.42 -3.06 4.81; H13 -3.02 -2.59 3.19; H14 -3.21 -1.46 4.54; O15 -1.33 -0.48 3.08; Ni(s) -1.24 -0.78 -0.03; Ni(s) 0.01 1.40 0.05; Ni(s) 1.25 -0.78 -0.02"}, "run_times": ["a search for a fragment's poses with the learned potential PET-MAD (79 atoms): 730 s on 16 vCPUs (AMD EPYC).", "relaxations with a learned potential, and not DFT (79 atoms): 40 s on one shared H100.", "rev-vdW-DF2 relaxation of a slab, 6 runs (64 to 79 atoms): 78 to 1,555 s each on 16 vCPUs (AMD EPYC, Intel Xeon).", "rev-vdW-DF2 single point on a slab, with a search for lower electronic states, 3 runs (64 to 79 atoms): 123 to 251 s each on 16 vCPUs (AMD EPYC, Intel Xeon).", "r²SCAN+rVV10 single point on a slab, with a search for lower electronic states, 2 runs (64 to 79 atoms): 659 to 859 s each on 16 vCPUs (AMD EPYC, Intel Xeon).", "optB88-vdW single point on a slab, with a search for lower electronic states, 2 runs (64 to 79 atoms): 421 to 463 s each on 16 vCPUs (Intel Xeon).", "RPBE single point on a slab, with a search for lower electronic states, 2 runs (64 to 79 atoms): 187 to 281 s each on 16 vCPUs (AMD EPYC, Intel Xeon).", "rev-vdW-DF2 force constants of an adsorbate by finite differences in the DFT code, 3 runs (79 atoms): 885 to 2,861 s each on 16 vCPUs (AMD EPYC, Intel Xeon)."]}